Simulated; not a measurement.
{"formula": "Ag6ZnSn", "space_group": "Amm2", "property": "optical response and colour of a metal", "method": {"name": "r²SCAN", "program": "dft", "known_error": "In our tests on 21 metals, its reflectance near 633 nm missed the measured one by 4 percentage points in the median, but by 19 to 28 in copper, TiN and AuAl₂, and in an earlier test by 38 in VN."}, "notes": ["The spectrum is that of independent particles, without local fields or spin–orbit coupling. The free electrons' damping isn't calculated, but taken as 0.1 eV. The transitions between bands are smeared by 0.1 eV, and their lifetimes, which would smooth peaks and dips, are left out.", "A reflectance is a flat surface's at normal incidence, and the colour is that of its mirror reflection in daylight. They and ε are means over polarisations. The film is free-standing and has that mean ε, and the sunlight is AM1.5G. The sphere is far smaller than the wavelength, and a value for a range is a mean over photon energy.", "r²SCAN puts the filled d bands of Ag too high, so any transitions from them begin too low, in a true metal by some tenths of an eV.", "The lowest plasmon is taken as the first energy at which ε₁ rises through zero with an ε₂ under 2, or under 5 if that zero is sharp.", "The remaining notes are on the crystal's structure and ground state.", "r²SCAN puts grey tin, the reference for Sn, about 0.1 eV per atom too far below white tin, the metal (against the real difference in Mehl et al., arXiv:2010.07168). So a metal's formation energy can be about 0.1 eV too high for each Sn atom, as our fit to measured intermetallics also finds, with a wide scatter. That changes its energy above the hull only where elemental Sn is a competing phase."], "values": {"unscreened_plasma_energy_of_free_electrons_eV": 7.25, "least_unscreened_plasma_energy_over_polarisations_eV": 6.86, "polarisation_of_plasmon_and_onset": "along a", "lowest_plasmon_eV": null, "interband_onset_eV": null, "reflectance_percent": {"450 nm": 74, "550 nm": 78, "633 nm": 81, "650 nm": 81}, "permittivity_at_633_nm": {"ε1": -22, "ε2": 13}, "interband_ε2": {"0.5 eV": 89, "0.75 eV": 45, "1 eV": 32, "1.25 eV": 27, "1.5 eV": 27, "2 eV": 12, "3 eV": 5.3, "5 eV": 3.4}, "plasmonic_quality_−ε1/ε2_at_633_nm": 1.6, "colour_CIELAB": {"L*": 91, "a*": 0, "b*": 3, "C*": 3}, "sunlight_absorbed_by_an_opaque_piece_percent": 20, "daylight_through_a_10_nm_film_percent": 28, "width_of_hyperbolic_range_eV": 0.0, "absorption_of_a_small_sphere_in_water_um2_per_um3": {"400 to 700 nm": 17, "700 to 1350 nm": 2.4}, "mean_interband_ε2_from_800_to_2500_nm": 40}, "structure": {"cell": {"a": 4.216, "b": 8.153, "c": 8.229}, "sites": [["Ag", "2a", 0, 0, 0], ["Ag", "2b", 0.5, 0, 0.2457], ["Ag", "4d", 0, 0.245, 0.2475], ["Ag", "4e", 0.5, 0.2427, 0.4979], ["Zn", "2a", 0, 0, 0.48], ["Sn", "2b", 0.5, 0, 0.7489]], "relaxed_in": "r²SCAN", "starting_structure": "a calculated one from the Alexandria database"}, "ground_state": {"method": "r²SCAN", "program": "dft", "energy_above_hull_meV_per_atom": 41, "magnetic_order": "none"}, "notes_on_the_results": {"notes": ["The free electrons' plasma energy is 7.25 eV (7.7 along a, 6.9 along b and 7.2 along c). The plasmon is given for light polarised along a, where the crystal conducts best. That polarisation's ε₁ first rises through zero at 8.39 eV, but with an ε₂ of 2.1 that is too damped to count as a plasmon. With such a loss a zero counts only if its width is under a fifth of its energy, and this one's width is 6.46 eV. That polarisation has no plasmon up to 22 eV.", "For light polarised along a, the ε₂ of the transitions between bands is already over 1 at 0.3 eV, the lowest energy that is looked at, so no onset is given.", "At 633 nm, depending on the polarisation, it reflects 79% along a, 80% along b and 84% along c, a contrast of 5 points.", "The absorption of a small sphere of it in water has no strong, clear peak between 0.5 and 5 eV, but rises to 116 μm² per μm³ by 5 eV. The sphere's plasmon needs ε₁ near −3.5 and a small ε₂."]}, "run_times": {"this_property": ["r²SCAN single point with independent-particle optics (8 atoms, 448 k-points, 112-point k-mesh for the optics, 114 bands, k·p interpolation between the k-points): 93 s on 4 vCPUs (AMD EPYC)."]}}